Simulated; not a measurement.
{"formula": "TlBa2Cr2F11", "space_group": "I4/mmm", "property": "altermagnetism and spin splitting", "method": {"name": "r²SCAN+U (U = 1 eV on Cr)", "program": "dft", "known_error": "Its classing of a given order agreed with a second analysis for all 137 antiferromagnets in our tests, so it is as sure as the calculated order and structure."}, "notes": ["The values leave out spin–orbit coupling.", "The remaining notes are on the crystal's structure and ground state.", "In our tests on five chlorides and bromides, the gap in r²SCAN with a U was up to 1.5 eV too narrow. We have tested no fluoride, whose gap may be several eV too narrow.", "r²SCAN+U can choose the wrong magnetic order, or give one to a crystal that really has none."], "values": {"is_altermagnet": false, "largest_spin_moment_within_a_sphere_μB": 2.38}, "structure": {"cell": {"a": 5.916, "c": 15.27}, "sites": [["Tl", "2a", 0, 0, 0], ["Ba", "4d", 0, 0.5, 0.25], ["Cr", "4e", 0, 0, 0.376], ["F", "2b", 0, 0, 0.5], ["F", "4e", 0, 0, 0.2513], ["F", "16m", 0.228, 0.228, 0.3682]], "relaxed_in": "r²SCAN+U (U = 1 eV on Cr)", "starting_structure": "a calculated one, made by putting other elements into a structure from the Materials Project or the Crystallography Open Database and relaxing it with the learned potential PET-OMat"}, "ground_state": {"method": "r²SCAN+U", "program": "dft", "energy_above_hull_meV_per_atom": 10, "magnetic_order": "antiferromagnetic"}, "notes_on_the_results": {"notes": ["In the calculated order, spins are opposed in all of the Cr–Cr pairs at 3.79 Å. The real crystal's pattern can be another.", "It isn't an altermagnet, since an inversion takes one spin's atoms to the other's, which makes the two spins' bands the same at every k-point. None of the orders that were searched is one."]}}